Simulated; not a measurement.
{"formula": "Ba2Sr3Sn4", "space_group": "P2_1/c", "property": "orbital make-up of the electronic states", "method": {"name": "r²SCAN, with Löwdin's projections of the states", "program": "our DFT code", "known_error": "In our tests on 61 crystals, our DFT code and VASP agreed within 0.05 eV on a centre and 1 point on a share nine times in ten, but another choice of orbitals often changes a share by 10 to 60% of itself, and typically moves a centre by 0.1 eV, or by 0.3 for an early metal's d and 0.7 for a metal's p."}, "notes": ["Our DFT code projects the states on free atoms' orbitals, made orthogonal by Löwdin's method, and our own script averages over energy, so counts and shares are approximate.", "A shell's centre is the mean energy of the middle 80% of its filled states, over all its element's atoms, and its marks are the means around their 10% and 90% points. Its count includes its share of the bonds, so a formally empty shell has one too.", "Energies are from the Fermi level, and states are counted down to −17 eV. A shell may have gaps between its marks, so its centre is a mean and needn't be a level. Weight in a distant band can pull a mark far out, and the centre too.", "Densities of states are of both spins, and are converged to about 5%, except beside narrow peaks and in dips. Those at the Fermi level are averaged over about 0.1 eV, so beside a steep edge they take in its tail.", "The rest of the states lies in shells that aren't named, such as most elements' outer s, or in no orbital, as between the atoms. Most metals' empty p shells aren't projected on, so their neighbours' counts and shares take in part of that weight.", "The empty d shells of Ba and Sr are projected on for the shares, and not for the counts.", "The d shells of Ba and Sr are wide enough to take in part of the neighbours' states, so their weight at the Fermi level can be too high.", "These states are calculated without spin–orbit coupling, which would split Ba 5p and Sn 5p."], "caution": "The crystal's structure or ground state is in some doubt; see the notes after the results.", "values": {"filled_shells": {"Ba 5p": {"electrons_per_atom": 6.0, "centre_eV": -13.82, "lower_mark_eV": -13.9, "upper_mark_eV": -13.7}, "Sn 5s": {"electrons_per_atom": 1.7, "centre_eV": -6.6, "lower_mark_eV": -7.7, "upper_mark_eV": -4.9}, "Sn 5p": {"electrons_per_atom": 3.8, "centre_eV": -1.15, "lower_mark_eV": -3.1, "upper_mark_eV": -0.2}}, "states_at_the_fermi_level_per_eV_per_atom": 0.89, "mean_states_per_eV_per_atom_in_ranges_from_the_fermi_level": {"−1.5 to 0 eV": 0.91, "−0.3 to 0 eV": 1.07, "0 to 0.3 eV": 0.67, "0 to 1.5 eV": 0.38}, "shares_at_the_fermi_level_percent": {"Sn 5p": 57, "Sr 4d": 22, "Ba 5d": 16, "the rest": 4}, "states_at_the_fermi_level_per_eV_per_atom_of_its_element": {"Ba 5d": 0.65, "Sr 4d": 0.6, "Sn 5s": 0.007, "Sn 5p": 1.14}}, "structure": {"cell": {"a": 9.233, "b": 9.032, "c": 8.66, "beta": 106.04}, "sites": [["Ba", "4e", 0.3039, 0.1757, 0.4232], ["Sr", "2a", 0, 0, 0], ["Sr", "4e", 0.2549, 0.6773, 0.2499], ["Sn", "4e", -0.0001, 0.1157, 0.6158], ["Sn", "4e", 0.4253, 0.5287, 0.6248]], "relaxed_in": "r²SCAN", "starting_structure": "a calculated one from the Alexandria database"}, "ground_state": {"method": "r²SCAN", "program": "our DFT code", "energy_above_hull_meV_per_atom": 24, "magnetic_order": "ferromagnetic", "kind_of_order_is_decided_in_this_method": false}, "notes_on_the_results": {"notes": ["Within 1.5 eV of the Fermi level the density of states, per eV and atom and averaged over about 0.1 eV, is highest (1.25) at −0.25 eV. It stays above half of that from −0.58 to +0.18 eV. Unaveraged, it is under 0.002, as in a gap or a very light band, from about +0.47 to +1.02 eV.", "The remaining notes are on the crystal's structure and ground state.", "The magnetic order is undecided, since the lowest states are too close to rank with confidence. DFT often gives a metal weak moments that the real one lacks, so this one's may not be real."]}, "run_times": {"this_property": ["Our DFT code, r²SCAN single point with density of states, 2 runs (18 atoms, 80 k-points, 8×8×8 k-mesh for the density of states, spin-polarised): 7.8 to 16 min each on 16 vCPUs.", "Of these, the runs added for the analysis of the shells (methods run: r²SCAN) used 2.1 vCPU-hours.", "Of these, the runs added for the analysis of the Fermi level (methods run: r²SCAN) used 4.2 vCPU-hours.", "A calculation may also rest on runs that weren't added for it."]}}